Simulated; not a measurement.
{"formula": "Ag6TiCl12", "space_group": "R-3", "property": "orbital make-up of the electronic states", "method": {"name": "r²SCAN+rVV10, with Löwdin's projections of the states", "program": "our DFT code", "known_error": "In our tests on 61 crystals, our DFT code and VASP agreed within 0.05 eV on a centre and 1 point on a share nine times in ten, but another choice of orbitals often changes a share by 10 to 60% of itself, and typically moves a centre by 0.1 eV, or by 0.3 for an early metal's d and 0.7 for a metal's p."}, "notes": ["Our DFT code projects the states on free atoms' orbitals, made orthogonal by Löwdin's method, and our own script averages over energy, so counts and shares are approximate.", "A shell's centre is the mean energy of the middle 80% of its filled states, over all its element's atoms, and its marks are the means around their 10% and 90% points. Its count includes its share of the bonds, so a formally empty shell has one too.", "Energies are from the Fermi level, and states are counted down to −12 eV, or −17 for Ti 3d and Cl 3p. A shell may have gaps between its marks, so its centre is a mean and needn't be a level. Weight in a distant band can pull a mark far out, and the centre too.", "Densities of states are of both spins, and are converged to about 5%, except beside narrow peaks and in dips. Those at the Fermi level are averaged over about 0.1 eV, so beside a steep edge they take in its tail.", "The rest of the states lies in shells that aren't named, such as most elements' outer s, or in no orbital, as between the atoms. Most metals' empty p shells aren't projected on, so their neighbours' counts and shares take in part of that weight."], "caution": "The crystal's structure or ground state is in some doubt; see the notes after the results.", "values": {"filled_shells": {"Ag 4d": {"electrons_per_atom": 9.7, "centre_eV": -2.67, "lower_mark_eV": -4.4, "upper_mark_eV": -1.1}, "Ti 3d": {"electrons_per_atom": 2.4, "centre_eV": null, "lower_mark_eV": null, "upper_mark_eV": -1.5}, "Cl 3p": {"electrons_per_atom": 5.5, "centre_eV": -3.06, "lower_mark_eV": -4.8, "upper_mark_eV": -1.0}}, "states_at_the_fermi_level_per_eV_per_atom": 0.48, "mean_states_per_eV_per_atom_in_ranges_from_the_fermi_level": {"−1.5 to 0 eV": 0.74, "−0.3 to 0 eV": 0.3, "0 to 0.3 eV": 0.35, "0 to 1.5 eV": 0.28}, "shares_at_the_fermi_level_percent": {"Cl 3p": 54, "Ag 4d": 41, "Ti 3d": 3, "the rest": 3}, "states_at_the_fermi_level_per_eV_per_atom_of_its_element": {"Ag 4d": 0.63, "Ti 3d": 0.26, "Cl 3p": 0.41}}, "structure": {"cell": {"a": 11.309, "c": 11.76}, "sites": [["Ag", "18f", 0.0151, 0.2563, 0.6344], ["Ti", "3a", 0, 0, 0], ["Cl", "18f", 0.006, 0.1933, 0.3795], ["Cl", "18f", -0.0061, 0.8284, 0.1169]], "relaxed_in": "r²SCAN+rVV10", "starting_structure": "a calculated one from the Alexandria database"}, "ground_state": {"method": "r²SCAN+rVV10", "program": "our DFT code", "energy_above_hull_meV_per_atom": 28, "magnetic_order": "none"}, "notes_on_the_results": {"notes": ["Part of Ti 3d lies far down, among the s bands, which pull its lower mark down to −9.1 eV, and can pull its centre too, which comes out at −3.76 eV, so neither is given as a value.", "Within 1.5 eV of the Fermi level the density of states, per eV and atom and averaged over about 0.1 eV, is highest (1.69) at the lower end of that range. Unaveraged, it is under 0.002, as in a gap or a very light band, from about +0.23 to +1.28 eV.", "The remaining notes are on the crystal's structure and ground state.", "The ground state's Fermi level lies about 0.2 eV below a gap of about 1.1 eV, with 2 holes between them for every 19 atoms.", "By the formula's charges, there are holes on its Ag or its anions, which r²SCAN+rVV10 may spread too far. So the real crystal may have moments or a gap, as most other salts with such holes do in our calculations."]}, "run_times": {"this_property": ["Our DFT code, r²SCAN+rVV10 single point with density of states (19 atoms, 5×5×5 k-mesh, 9×9×9 k-mesh for the density of states): 64 s on 16 vCPUs (Intel Xeon)."]}}